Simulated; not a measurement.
{"formula": "Na2W2O7", "space_group": "Cmce", "property": "formation and cohesive energy", "units": {"formation energy": "eV per atom", "cohesive energy": "eV per atom"}, "notes": ["The measured volume is a single paper's, mostly at room temperature, and other papers' can differ from it by 1 or 2%.", "These energies are for 0 K, without zero-point motion, and without spin–orbit coupling unless their method names it.", "The starting structure is a measured one from the Crystallography Open Database, with 44 atoms in the primitive cell.", "The ground states with a U are in PBE+U (U = 6.2 eV on W).", "A method without structure_from relaxed the crystal itself. Its time sums all of its runs on this crystal, with any search of magnetic orders. A method with structure_from starts from that ground state, whose runs its time leaves out, and so does one with relaxed_again_from, which then relaxes the crystal by its own method. Runs on elements and free atoms, which many crystals share, are mostly left out too. Machines differ, so like runs' times can differ severalfold. K-points are counted before symmetry."], "calculated": {"the local density approximation": [{"method": "LDA", "program": "dft", "notes": ["Its PAW files were made for PBE, and in tests two programs' LDA formation energies typically differed by 0.01 eV per atom, and by 0.02 in oxides."], "values": {"formation energy": -2.398}, "volume_above_measured_percent": -4.9, "vCPU_hours": 0.33, "longest_run": "LDA single point (44 atoms, 16 k-points, spin-polarised): 86 s on 4 vCPUs (Intel Xeon)"}], "GGAs": [{"method": "BLYP", "program": "dft", "values": {"formation energy": -2.365}, "volume_above_measured_percent": 8.2, "vCPU_hours": 0.42, "longest_run": "BLYP single point with band energies (44 atoms, 16 k-points, bands at 48 k-points): 25 s on 16 vCPUs (AMD EPYC)"}, {"method": "PBE", "program": "dft", "values": {"formation energy": -2.188}, "volume_above_measured_percent": 5.2, "vCPU_hours": 0.64, "longest_run": "PBE single point (44 atoms, 16 k-points, spin-polarised): 94 s on 4 vCPUs (Intel Xeon)"}, {"method": "PBEsol", "program": "dft", "values": {"formation energy": -2.192}, "volume_above_measured_percent": 0.8, "vCPU_hours": 0.27, "longest_run": "PBEsol single point (44 atoms, 16 k-points, spin-polarised): 21 s on 4 vCPUs (AMD EPYC)"}, {"method": "revPBE", "program": "dft", "values": {"formation energy": -2.092}, "volume_above_measured_percent": 10.3, "vCPU_hours": 0.46, "longest_run": "revPBE single point with band energies (44 atoms, 16 k-points, bands at 56 k-points): 25 s on 16 vCPUs (AMD EPYC)"}, {"method": "RPBE", "program": "dft", "values": {"formation energy": -2.098}, "volume_above_measured_percent": 11.1, "vCPU_hours": 0.42, "longest_run": "RPBE single point with band energies (44 atoms, 18 k-points, bands at 56 k-points): 23 s on 16 vCPUs (AMD EPYC)"}], "GGAs with dispersion forces": [{"method": "PBE+D3", "program": "dft", "caution": "Some of these results are doubtful; see the notes after them.", "values": {"formation energy": -2.196}, "volume_above_measured_percent": 2.3, "vCPU_hours": 0.56, "longest_run": "PBE+D3 single point (44 atoms, 16 k-points, spin-polarised): 94 s on 4 vCPUs (Intel Xeon)", "notes_on_the_results": {"notes": ["D3's coefficients change steeply with this crystal's size, which may have given it a false cell, energy, modulus or magnetic order."]}}, {"method": "revPBE+D3", "program": "dft", "caution": "Some of these results are doubtful; see the notes after them.", "values": {"formation energy": -2.114}, "volume_above_measured_percent": 2.5, "vCPU_hours": 0.46, "longest_run": "revPBE+D3 single point (44 atoms, 16 k-points, spin-polarised): 66 s on 4 vCPUs (Intel Xeon)", "notes_on_the_results": {"notes": ["D3's coefficients change steeply with this crystal's size, which may have given it a false cell, energy, modulus or magnetic order."]}}], "meta-GGAs": [{"method": "r²SCAN", "program": "dft", "values": {"formation energy": -2.338, "cohesive energy": 5.79}, "volume_above_measured_percent": -0.1, "vCPU_hours": 0.45, "longest_run": "r²SCAN single point (44 atoms, 16 k-points): 56 s on 4 vCPUs (Intel Xeon)"}, {"method": "r²SCAN+D3", "program": "dft", "values": {"formation energy": -2.342}, "volume_above_measured_percent": -1.8, "vCPU_hours": 0.48, "longest_run": "r²SCAN+D3 relaxation (44 atoms, 16 k-points, 6 steps): 21 s on 16 vCPUs (AMD EPYC)"}, {"method": "r²SCAN+D4", "program": "dft", "values": {"formation energy": -2.353}, "volume_above_measured_percent": -1.3, "vCPU_hours": 0.56, "longest_run": "r²SCAN+D4 single point with band energies (44 atoms, 16 k-points, bands at 56 k-points): 29 s on 16 vCPUs (AMD EPYC)"}, {"method": "r²SCAN+rVV10", "program": "dft", "values": {"formation energy": -2.349, "cohesive energy": 5.89}, "volume_above_measured_percent": -2.2, "vCPU_hours": 0.74, "longest_run": "r²SCAN+rVV10 single point with band energies (44 atoms, 16 k-points, bands at 48 k-points): 51 s on 16 vCPUs (Intel Xeon)"}, {"method": "r²SCAN+rVV10, corrected for spin–orbit coupling", "program": "dft", "structure_from": "r²SCAN+rVV10", "spin_orbit_shift_from": {"formation energy": "r²SCAN+rVV10+SOC"}, "values": {"formation energy": -2.339}, "vCPU_hours": 0.22, "longest_run": "r²SCAN+rVV10+SOC single point with band energies (44 atoms, 16 k-points, bands at 12 k-points): 49 s on 16 vCPUs (AMD EPYC)"}, {"method": "r²SCAN, corrected for spin–orbit coupling", "program": "dft", "structure_from": "r²SCAN", "spin_orbit_shift_from": {"formation energy": "r²SCAN+SOC"}, "values": {"formation energy": -2.328}, "vCPU_hours": 0.16, "longest_run": "r²SCAN+SOC single point with band energies (44 atoms, 16 k-points, bands at 10 k-points): 37 s on 16 vCPUs (AMD EPYC)"}], "functionals with a Hubbard U": [{"method": "PBE+U", "program": "dft", "is_fitted_to_such_measurements": true, "notes": ["The reference energies of O₂, F₂, Cl₂ and each metal with a U, and most values of U, were fitted to measured formation enthalpies, which may have included this crystal's."], "values": {"formation energy": -2.256}, "volume_above_measured_percent": 5.6, "vCPU_hours": 0.55, "longest_run": "PBE+U relaxation (44 atoms, 16 k-points, 7 steps): 39 s on 16 vCPUs (AMD EPYC)"}], "hybrid functionals": [{"method": "B3LYP", "program": "dft", "values": {"formation energy": -2.378}, "volume_above_measured_percent": 4.3, "vCPU_hours": 1.4, "longest_run": "B3LYP relaxation (44 atoms, 12 k-points, 7 steps): 2.1 min on 16 vCPUs (AMD EPYC)"}, {"method": "HSE06", "program": "dft", "values": {"formation energy": -2.165}, "volume_above_measured_percent": 2.0, "vCPU_hours": 1.5, "longest_run": "HSE06 relaxation (44 atoms, 12 k-points, 6 steps): 89 s on 16 vCPUs (AMD EPYC)"}, {"method": "HSE06+D3", "program": "dft", "caution": "Some of these results are doubtful; see the notes after them.", "values": {"formation energy": -2.127}, "volume_above_measured_percent": -2.8, "vCPU_hours": 1.4, "longest_run": "HSE06+D3 relaxation (44 atoms, 12 k-points, 6 steps): 99 s on 16 vCPUs (AMD EPYC)", "notes_on_the_results": {"notes": ["D3's coefficients change steeply with this crystal's size, which may have given it a false cell, energy, modulus or magnetic order."]}}, {"method": "HSEsol", "program": "dft", "values": {"formation energy": -2.188}, "volume_above_measured_percent": -1.1, "vCPU_hours": 3.9, "longest_run": "HSEsol relaxation (44 atoms, 12 k-points, 5 steps): 10 min on 16 vCPUs (AMD EPYC)"}, {"method": "PBE0", "program": "dft", "values": {"formation energy": -2.174}, "volume_above_measured_percent": 1.9, "vCPU_hours": 1.5, "longest_run": "PBE0 relaxation (44 atoms, 12 k-points, 6 steps): 2.3 min on 16 vCPUs (AMD EPYC)"}, {"method": "r²SCAN0", "program": "dft", "values": {"formation energy": -2.271}, "volume_above_measured_percent": -1.4, "vCPU_hours": 1.7, "longest_run": "r²SCAN0 relaxation (44 atoms, 12 k-points, 7 steps): 2.5 min on 16 vCPUs (AMD EPYC)"}, {"method": "r²SCANh", "program": "dft", "values": {"formation energy": -2.311}, "volume_above_measured_percent": -0.6, "vCPU_hours": 1.2, "longest_run": "r²SCANh relaxation (44 atoms, 12 k-points, 6 steps): 92 s on 16 vCPUs (AMD EPYC)"}, {"method": "HSE06, corrected for spin–orbit coupling", "program": "dft", "structure_from": "HSE06", "spin_orbit_shift_from": {"formation energy": "r²SCAN+SOC"}, "values": {"formation energy": -2.156}, "vCPU_hours": 5.4, "longest_run": "HSE06+SOC single point with band energies (44 atoms, 12 k-points, bands at 3 k-points): 9.8 min on 32 vCPUs (AMD EPYC)"}]}}